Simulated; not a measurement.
{"formula": "MgAs2", "space_group": "I4_122", "property": "Seebeck coefficient against doping and temperature", "of": {"carriers": "electrons"}, "method": {"name": "Boltzmann equation at a constant relaxation time, on HSE06's bands with spin–orbit coupling, as our own script fitted them to its levels and r²SCAN's", "program": "The DFT code and BoltzTraP2 26.3.1", "known_error": "In our only tests with gaps over 1 eV in r²SCAN, on three oxides and TiCoSb, whose gaps reach 2.2 eV, it fell short of all 14 measured coefficients, typically by a third."}, "notes": ["BoltzTraP2 interpolated the bands from 104 k-points that symmetry leaves distinct, and misses further points near the edges by about 1 meV.", "Each mass is that of one parabolic band with as many electrons and the same conductivity or Seebeck coefficient.", "The values without an axis are for grains of all orientations side by side.", "While one sign of carrier conducts, the coefficient depends on how the relaxation time changes with energy, and not on its length. The second set of values has scattering in proportion to the density of states, which in doped crystals missed measurements by more, nearly always falling short, and sometimes had the wrong sign.", "Doping only moves the Fermi level in the static crystal's bands, which is crude at 10²¹ per cm³. Phonon drag and polarons are left out, and whether the crystal can be so doped or so heated isn't calculated.", "The remaining notes are on the crystal's structure and ground state.", "The gap in r²SCAN is typically 20 to 30% too narrow, by our tests."], "caution": "Some of these results are doubtful; see the notes after them.", "structure": {"cell": {"a": 7.945, "c": 4.602}, "sites": [["Mg", "4a", 0, 0, 0], ["As", "8f", 0.4432, 0.25, 0.125]], "relaxed_in": "r²SCAN", "starting_structure": "a calculated one from the Alexandria database"}, "values": {"net_doping_per_cm3": [1e+18, 1e+19, 1e+20, 1e+21], "seebeck_coefficient_microvolt_per_K": {"300 K": [-266, -103, -61, null], "600 K": [-368, -189, -118, null], "900 K": [-467, -283, -172, null]}, "seebeck_coefficient_with_scattering_by_density_of_states_microvolt_per_K": {"300 K": [-215, -62, 39, null], "600 K": [-299, -116, 17, null], "900 K": [-359, -169, -17, null]}, "seebeck_coefficient_by_axis_microvolt_per_K": {"a": {"300 K": [-266, -101, -71, null], "600 K": [-369, -191, -136, null], "900 K": [-479, -297, -194, null]}, "c": {"300 K": [-268, -104, -49, null], "600 K": [-367, -187, -95, null], "900 K": [-451, -265, -139, null]}}, "conductivity_over_relaxation_time_1e18_per_ohm_m_s": {"300 K": [0.16, 1.5, 9.6, null], "600 K": [0.14, 1.3, 9.2, null], "900 K": [0.12, 1.1, 8.5, null]}, "conductivity_over_relaxation_time_by_axis_1e18_per_ohm_m_s": {"a": {"300 K": [0.13, 1.2, 7.9, null], "600 K": [0.12, 1.1, 8.0, null], "900 K": [0.099, 0.95, 7.7, null]}, "c": {"300 K": [0.22, 2.0, 13, null], "600 K": [0.19, 1.8, 12, null], "900 K": [0.15, 1.4, 10, null]}}, "undoped_seebeck_coefficient_microvolt_per_K": {"900 K": -473}, "undoped_seebeck_coefficient_with_scattering_by_density_of_states_microvolt_per_K": {"900 K": -749}, "undoped_seebeck_coefficient_by_axis_microvolt_per_K": {"a": {"900 K": -569}, "c": {"900 K": -364}}, "undoped_conductivity_over_relaxation_time_1e18_per_ohm_m_s": {"900 K": 0.00036}, "undoped_conductivity_over_relaxation_time_by_axis_1e18_per_ohm_m_s": {"a": {"900 K": 0.00029}, "c": {"900 K": 0.0005}}, "undoped_carriers_of_each_sign_per_cm3": {"900 K": 2300000000000000.0}, "fermi_level_above_the_conduction_band_bottom_eV": {"300 K": [-0.01, 0.09, 0.32, null], "600 K": [-0.09, 0.06, 0.28, null], "900 K": [-0.2, -0.01, 0.23, null]}, "conductivity_mass_in_electron_masses": {"300 K": [0.17, 0.19, 0.29, null], "600 K": [0.2, 0.21, 0.3, null], "900 K": [0.24, 0.25, 0.33, null]}, "seebeck_mass_in_electron_masses": {"300 K": [0.17, 0.17, 0.45, null], "600 K": [0.19, 0.2, 0.48, null], "900 K": [0.27, 0.3, 0.54, null]}, "highest_power_factor_over_relaxation_time_1e10_W_per_m_K2_s": {"300 K": 8.4, "600 K": 23, "900 K": 43}, "doping_at_that_power_factor_per_cm3": {"300 K": 3e+20, "600 K": 4e+20, "900 K": 6e+20}, "seebeck_coefficient_at_that_power_factor_microvolt_per_K": {"300 K": -62, "600 K": -92, "900 K": -108}, "with_a_coefficient_of_at_least_100_microvolt_per_K": {"highest_power_factor_over_relaxation_time_1e10_W_per_m_K2_s": {"300 K": 1.6, "600 K": 23}, "doping_at_that_power_factor_per_cm3": {"300 K": 6e+18, "600 K": 3e+20}, "seebeck_coefficient_at_that_power_factor_microvolt_per_K": {"300 K": -132, "600 K": -101}}, "gap_of_these_bands_eV": 1.46}, "ground_state": {"method": "r²SCAN", "program": "dft", "energy_above_hull_meV_per_atom": 46, "magnetic_order": "none"}, "notes_on_the_results": {"notes": ["The bands are r²SCAN's, corrected by a fit to HSE06's own levels at 41 k-points. Near the edges the fit misses a point that is left out of it by about 3 meV, on average.", "The bands have a gap of 1.46 eV, against a gap of 1.16 eV in r²SCAN with spin–orbit coupling.", "Within 0.3 eV of their bottom, the conduction bands have minima at the zone-boundary point k = (1, 0, 0) (one valley). Here k is in the reciprocal axes of the conventional cell. Valleys with a barrier of under 15 meV between them count as one.", "The undoped values hang on the gap, and the coefficient above all on the assumption that electrons and holes have the same relaxation time. At 900 K they hold only for a perfect crystal, since a real one's defects can outnumber so few carriers. At 300 and 600 K the gap is too wide for the sums to give them.", "A null Seebeck coefficient at one doping is where the Fermi level would lie over 0.5 eV beyond the gap, which wasn't calculated.", "The highest power factor is sought among the dopings of 10¹⁷ to 10²¹ per cm³ that give the coefficient the carriers' own sign, and leave the Fermi level within 0.5 eV of the gap. At 300 and 600 K its coefficient is under 100 μV/K in size, so the carriers' own conduction of heat would leave a poor thermoelectric.", "The remaining notes are on the crystal's structure and ground state.", "Only estimates put some other structures of this formula higher, so one may still be lower. They rest on stored DFT results in the DFT code's r²SCAN+rVV10, shifted by a fit to the scale of the DFT code's r²SCAN. Only the shift depends on structures that a learned potential relaxed."]}, "run_times": {"this_property": ["r²SCAN+SOC single point with band energies, 2 runs (6 atoms, 81 k-points): 7 s (bands at 54 k-points) and 11 s (bands at 36 k-points) on 16 vCPUs (AMD EPYC).", "r²SCAN+SOC single point with band energies, 4 runs (6 atoms, 81 k-points): from 14 s (bands at 3 k-points) to 25 s (bands at 31 k-points) on 4 vCPUs (AMD EPYC), summing to 74 s.", "Gaussian-process model of a hybrid's correction to the bands, 3 runs: 1 s each on 4 vCPUs (Intel Xeon), summing to 3 s.", "HSE06+SOC single point with band energies, 2 runs (6 atoms, 45 k-points, light settings): 70 s (bands at 18 k-points) and 80 s (bands at 14 k-points) on 16 vCPUs (AMD EPYC).", "BoltzTraP2, band interpolation and Boltzmann transport (6 atoms, 14 bands, 104 irreducible k-points): 10 s on 4 vCPUs (Intel Xeon).", "BoltzTraP2, band interpolation and search for valleys (6 atoms, 14 bands, 104 irreducible k-points): 5 s on 4 vCPUs (Intel Xeon).", "Together these used 51 vCPU-minutes."]}}